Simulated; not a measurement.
{"formula": "KEu2I5", "space_group": "P2_1/c", "property": "orbital make-up of the electronic states", "method": {"name": "r²SCAN+rVV10, with Löwdin's projections of the states", "program": "our DFT code", "known_error": "In our tests on 61 crystals, our DFT code and VASP agreed within 0.05 eV on a centre and 1 point on a share nine times in ten, but another choice of orbitals often changes a share by 10 to 60% of itself, and typically moves a centre by 0.1 eV, or by 0.3 for an early metal's d and 0.7 for a metal's p."}, "notes": ["Our DFT code projects the states on free atoms' orbitals, made orthogonal by Löwdin's method, and our own script averages over energy, so counts and shares are approximate.", "A shell's centre is the mean energy of the middle 80% of its filled states, over all its element's atoms, and its marks are the means around their 10% and 90% points. Its count includes its share of the bonds, so a formally empty shell has one too.", "Energies are from the valence-band top, and states are counted down to −12 eV, or −17 for K 3p, Eu 5d and I 5p. A shell may have gaps between its marks, so its centre is a mean and needn't be a level. Weight in a distant band can pull a mark far out, and the centre too.", "The shares of the highest filled and the lowest empty state are means over any states that are degenerate with them. Those within 0.3 eV can differ, since a flatter band nearby can outweigh that state.", "The rest of the states lies in shells that aren't named, such as most elements' outer s, or in no orbital, as between the atoms. Most metals' empty p shells aren't projected on, so their neighbours' counts and shares take in part of that weight.", "The d shell of Eu is wide enough to take in part of the neighbours' states, so its weight in the filled states can be too high.", "These states are calculated without spin–orbit coupling, which would split Eu 4f and I 5p.", "The remaining notes are on the crystal's structure and ground state.", "r²SCAN can make the volume of a compound of divalent Eu 5% too small.", "r²SCAN puts europium's filled 4f states too high, so the real gap may be much wider than r²SCAN's.", "With spin–orbit coupling a gap in r²SCAN+rVV10 is usually too narrow, so it needn't be nearer the real one than the gap without.", "r²SCAN+rVV10 can choose the wrong magnetic order, or give one to a crystal that really has none."], "caution": "The crystal's structure or ground state is in some doubt; see the notes after the results.", "values": {"filled_shells": {"K 3p": {"electrons_per_atom": 6.0, "centre_eV": -15.46, "lower_mark_eV": -15.5, "upper_mark_eV": -15.4}, "Eu 5d": {"electrons_per_atom": 1.3, "centre_eV": null, "lower_mark_eV": null, "upper_mark_eV": -3.0}, "Eu 4f": {"electrons_per_atom": 7.0, "centre_eV": -0.21, "lower_mark_eV": -0.4, "upper_mark_eV": 0.0}, "I 5p": {"electrons_per_atom": 5.4, "centre_eV": -3.81, "lower_mark_eV": -5.0, "upper_mark_eV": -2.8}}, "shares_within_0.3_eV_of_the_valence_band_top_percent": {"Eu 4f": 99, "I 5p": 1}, "shares_within_0.3_eV_of_the_conduction_band_bottom_percent": {"Eu 5d": 79, "I 5p": 5, "Eu 4f": 1, "the rest": 16}, "shares_of_the_highest_filled_state_percent": {"Eu 4f": 98, "I 5p": 2}, "shares_of_the_lowest_empty_state_percent": {"Eu 5d": 76, "I 5p": 5, "Eu 4f": 1, "the rest": 18}, "other_spins_edge_below_the_valence_band_top_eV": 2.5, "other_spins_edge_above_the_conduction_band_bottom_eV": 0.42, "top_and_bottom_have_opposite_spins": false}, "structure": {"cell": {"a": 9.832, "b": 8.87, "c": 14.114, "beta": 89.97}, "sites": [["K", "4e", 0.0055, 0.0461, 0.1709], ["Eu", "4e", 0.2494, 0.5768, 0.0057], ["Eu", "4e", 0.4972, 0.5267, 0.32], ["I", "4e", 0.0407, 0.1744, 0.4119], ["I", "4e", 0.2652, 0.6901, 0.7817], ["I", "4e", 0.2762, 0.1662, 0.6824], ["I", "4e", 0.2783, 0.5401, 0.5019], ["I", "4e", 0.4578, 0.1634, 0.402]], "relaxed_in": "r²SCAN+rVV10", "starting_structure": "a calculated one from the Materials Project"}, "ground_state": {"method": "r²SCAN+rVV10", "program": "our DFT code", "energy_above_hull_meV_per_atom": 0, "magnetic_order": "ferromagnetic", "kind_of_order_is_decided_in_this_method": false}, "notes_on_the_results": {"notes": ["Part of Eu 5d lies far down, among the s bands, which pull its lower mark down to −13.9 eV, and can pull its centre too, which comes out at −5.64 eV, so neither is given as a value.", "The highest energy at which K 3p holds most of the states is −15.38 eV, and the next band begins 0.85 eV above that.", "The remaining notes are on the crystal's structure and ground state.", "The magnetic order is undecided, since the lowest states are too close to rank with confidence.", "The gap depends on the order: in r²SCAN+rVV10 and on the same k-points, another state, with opposed spins and no net moment, has a gap that is 0.06 eV wider.", "The ground state's band edges weren't searched for again with spin–orbit coupling, so its gap with that may be too wide."]}, "run_times": {"this_property": ["Our DFT code, r²SCAN+rVV10 single point with density of states (32 atoms, 3×3×3 k-mesh, 168-point k-mesh for the density of states, spin-polarised): 8.2 min on 16 vCPUs (AMD EPYC)."]}}